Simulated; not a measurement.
{"formula": "K4(O2)3", "space_group": "Cc", "property": "electric field gradients and quadrupole couplings", "method": {"name": "r²SCAN", "program": "dft", "known_error": "In our tests on 74 crystals, none a known magnet or with a U, 83 quadrupole couplings lay typically 10% from the measured ones, but small ones can be far off, and in four salts with nearly degenerate d orbitals Fe's Mössbauer splittings were mostly 1.6 to 3 times too large."}, "notes": ["The gradients are for atoms at rest. Vzz is the tensor's principal value of largest size. A coupling is the size of eQVzz/h, for the isotope's tabulated quadrupole moment Q (Stone, IAEA, INDC(NDS)-0833, 2021). A site's number counts its element's sites in the structure's order.", "The gradients are those of the magnetic state, whose order, uneven filling of the orbitals or slight distortion can give a site a gradient or an asymmetry that the structure's symmetry forbids. Where it makes a site's atoms differ, the largest is given. An NQR line leaves out the hyperfine field of that order, which would split it.", "The remaining notes are on the crystal's structure and ground state.", "r²SCAN can give a metal moments that are too large, or that the real one lacks, and can choose the wrong order."], "caution": "The crystal's structure or ground state is in some doubt; see the notes after the results.", "structure": {"cell": {"a": 8.799, "b": 12.136, "c": 7.462, "beta": 122.61}, "sites": [["K", "4a", 0, 0.0006, 0], ["K", "4a", 0.0478, 0.446, 0.8857], ["K", "4a", 0.1421, 0.2497, 0.2805], ["K", "4a", 0.3096, 0.1978, 0.8959], ["O", "4a", 0.1606, 0.3651, 0.6199], ["O", "4a", 0.2602, 0.0309, 0.4153], ["O", "4a", 0.3316, 0.3624, 0.6558], ["O", "4a", 0.3644, 0.3569, 0.1786], ["O", "4a", 0.3656, 0.1024, 0.5834], ["O", "4a", 0.4758, 0.2844, 0.3403]], "relaxed_in": "r²SCAN", "starting_structure": "a calculated one, made by putting other elements into a structure from the Materials Project or the Crystallography Open Database and relaxing it with the learned potential PET-OMat"}, "values": {"sites": {"K1": {"Vzz_1e21_V_per_m2": -2.2, "asymmetry": 0.06, "Vzz_axis": "along c", "isotope": "39K", "quadrupole_coupling_size_MHz": 3.21, "highest_NQR_line_MHz": 1.61}, "K2": {"Vzz_1e21_V_per_m2": -2.16, "asymmetry": 0.54, "Vzz_axis": "at 44° to its shortest bond (to O)", "isotope": "39K", "quadrupole_coupling_size_MHz": 3.15, "highest_NQR_line_MHz": 1.65}, "K3": {"Vzz_1e21_V_per_m2": -2.5, "asymmetry": 0.22, "Vzz_axis": "at 40° to its shortest bond (to O)", "isotope": "39K", "quadrupole_coupling_size_MHz": 3.65, "highest_NQR_line_MHz": 1.84}, "K4": {"Vzz_1e21_V_per_m2": -2.18, "asymmetry": 0.41, "Vzz_axis": "at 49° to its shortest bond (to O)", "isotope": "39K", "quadrupole_coupling_size_MHz": 3.17, "highest_NQR_line_MHz": 1.63}, "O1": {"Vzz_1e21_V_per_m2": 25.6, "asymmetry": 0.72, "isotope": "17O", "quadrupole_coupling_size_MHz": 15.9, "highest_NQR_line_MHz": 4.4}, "O2": {"Vzz_1e21_V_per_m2": 26.0, "asymmetry": 0.63, "isotope": "17O", "quadrupole_coupling_size_MHz": 16.1, "highest_NQR_line_MHz": 4.53}, "O3": {"Vzz_1e21_V_per_m2": 24.9, "asymmetry": 0.74, "isotope": "17O", "quadrupole_coupling_size_MHz": 15.4, "highest_NQR_line_MHz": 4.25}, "O4": {"Vzz_1e21_V_per_m2": 25.8, "asymmetry": 0.7, "isotope": "17O", "quadrupole_coupling_size_MHz": 16.0, "highest_NQR_line_MHz": 4.44}, "O5": {"Vzz_1e21_V_per_m2": 25.4, "asymmetry": 0.64, "isotope": "17O", "quadrupole_coupling_size_MHz": 15.7, "highest_NQR_line_MHz": 4.41}, "O6": {"Vzz_1e21_V_per_m2": 25.0, "asymmetry": 0.71, "isotope": "17O", "quadrupole_coupling_size_MHz": 15.5, "highest_NQR_line_MHz": 4.3}}}, "ground_state": {"method": "r²SCAN", "program": "dft", "energy_above_hull_meV_per_atom": 0, "magnetic_order": "ferromagnetic", "kind_of_order_is_decided_in_this_method": false}, "notes_on_the_results": {"notes": ["At O1, O2, O3, O4, O5 and O6, a coarser mesh of k-points may change the gradient by up to a quarter, or by 0.04 × 10²¹ V/m² where it is small.", "The remaining notes are on the crystal's structure and ground state.", "The crystal's relaxation began in space group I-43d with 20 atoms in the primitive cell, and didn't keep that symmetry.", "The magnetic order is undecided, since the lowest states are too close to rank with confidence.", "The crystal's O₂ or O₃ groups have unpaired electrons, which r²SCAN spreads into a band. The superoxides of K, Rb and Cs are really insulators (Kováčik et al., 2012, arXiv:1206.1423), and this crystal may well be one too."]}, "run_times": {"this_property": ["r²SCAN single point with electric field gradients, 2 runs (40 atoms, spin-polarised): 2.9 min (90 k-points) and 4.8 min (144 k-points) on 16 vCPUs (AMD EPYC)."]}}